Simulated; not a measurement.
{"formula": "KNbS2", "space_group": "P6_3/mmc", "property": "point defect", "of": {"defect": "S vacancy"}, "method": {"name": "HSE06 supercell at one k-point, with the atoms held where r²SCAN left them after a search in PBEsol, and corrected for its size", "program": "VASP 6.6.1, with our DFT code for the band gap and the permittivities, and pydefect 0.10.1 for the correction", "known_error": "Seven anion vacancies' levels were 0.5 eV from measured ones on average."}, "notes": ["Charges from +2 to −2 were calculated, in a supercell of 72 atoms whose images lie 10.4 Å apart. There, at one mean-value k-point, away from Γ, VASP relaxed ten defect structures with PBEsol, and then, with r²SCAN, the best at each charge that the defect held. A relaxation stops, often at its first step in the second functional, once it is predicted to gain under 4 meV more in the first or 8 meV in the second, and that gain is counted. One that runs out of steps may have up to 50 meV left. The size correction (after Kumagai and Oba) uses a static permittivity of 7.4 to 13.8 by axis."], "caution": "Some of these results are doubtful; see the notes after them.", "structure": {"cell": {"a": 3.463, "c": 15.542}, "sites": [["K", "2a", 0, 0, 0], ["Nb", "2b", 0, 0, 0.25], ["S", "4f", "1/3", "2/3", 0.1512]], "relaxed_in": "r²SCAN", "starting_structure": "a calculated one from the Materials Project"}, "values": {"host_band_gap_eV": 1.29, "stable_charges": [0, -1], "transition_levels": [{"charges": "0/-1", "above_valence_band_eV": 0.98, "below_conduction_band_eV": 0.3}]}, "ground_state": {"method": "r²SCAN", "program": "our DFT code", "energy_above_hull_meV_per_atom": 0, "magnetic_order": "none"}, "notes_on_the_results": {"notes": ["VASP then ran HSE06 on three of the defect's structures and on the perfect cell, with the atoms held. Those are the states that were stable in r²SCAN or might become so, and the hybrid hasn't tested any other charge. The valence-band top is the perfect cell's highest level, moved by r²SCAN's step from its k-point to the true top, and the gap of 1.3 eV is HSE06's by our DFT code.", "As the Fermi level rises through the gap, the defect's charge goes from 0 to −1. (0/−1) lies 0.98 eV above the valence-band top and 0.30 eV below the conduction-band bottom. No positive state was found to be stable in the gap.", "Counting from the valence-band top, the study from r²SCAN's energies, in the same gap, has (0/−1) at 1.01 eV.", "At a charge of 0, its 3 nearest Nb (at first 2.52 Å away) move by under 0.05 Å on average, and its nearest S (at first 3.07 Å away) moves about 0.05 Å inwards. At a charge of −1, with one unpaired electron and 69% of the atoms' spin on two Nb, its 3 nearest Nb (at first 2.52 Å away) move by under 0.05 Å on average, and its nearest S (at first 3.07 Å away) moves about 0.05 Å inwards.", "Another form of this crystal is 5 meV per atom lower, so this one may be unstable to a distortion that this supercell can't hold.", "The remaining notes are on the crystal's structure and ground state.", "At its size, the gap in r²SCAN is typically 20 to 40% too narrow, by our tests, and can be under half the real one."]}, "run_times": {"this_property": ["Our DFT code, r²SCAN single point (8 atoms, 98 k-points): 5 s on 4 vCPUs (Intel Xeon).", "Our DFT code, HSE06 single point with band energies (8 atoms, 128 k-points, bands at 5 k-points): 59 s on 16 vCPUs (Intel Xeon).", "Our DFT code, r²SCAN single point with band energies (8 atoms, 162 k-points, bands at 4 k-points): 7 s on 4 vCPUs (Intel Xeon).", "Our DFT code, r²SCAN DFPT Γ-point phonons, permittivity and Born charges with their ground state (8 atoms, 162 k-points, further k-points of its own for the field's response): 16 s on 16 vCPUs (AMD EPYC).", "pydefect, finite-size charge corrections, 12 runs: 2 s each on 4 vCPUs (AMD EPYC), summing to 24 s.", "Its runs, timed or not, include those on the perfect crystal, and the semilocal search for the defect's structures."]}}